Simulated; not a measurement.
{"formula": "LaAgIn", "space_group": "P-6m2", "property": "optical response and colour of a metal", "method": {"name": "r²SCAN", "program": "dft", "known_error": "In our tests on 21 metals, its reflectance near 633 nm missed the measured one by 4 percentage points in the median, but by 19 to 28 in copper, TiN and AuAl₂, and in an earlier test by 38 in VN."}, "notes": ["The spectrum is that of independent particles, without local fields or spin–orbit coupling. The free electrons' damping isn't calculated, but taken as 0.1 eV. The transitions between bands are smeared by 0.1 eV, and their lifetimes, which would smooth peaks and dips, are left out.", "A reflectance is a flat surface's at normal incidence, and the colour is that of its mirror reflection in daylight. They and ε are means over polarisations. The film is free-standing and has that mean ε, and the sunlight is AM1.5G. The sphere is far smaller than the wavelength, and a value for a range is a mean over photon energy.", "r²SCAN puts the filled d bands of Ag too high, so any transitions from them begin too low, in a true metal by some tenths of an eV. These are the figures of the magnetic order that is given, and can change much with that order. The plasma energy and colour can be far off if the moments are false. r²SCAN misplaces the f levels of La, so the transitions from or to them are unreliable.", "The lowest plasmon is taken as the first energy at which ε₁ rises through zero with an ε₂ under 2, or under 5 if that zero is sharp. The strongest peak of energy loss can lie far higher. Over 8 eV ε₁ often grazes zero, so the plasmon can be many eV wide, and another zero could have counted. Its energy hasn't been tested against measurement."], "caution": "The crystal's structure or ground state is in some doubt; see the notes after the results.", "structure": {"cell": {"a": 4.94, "c": 3.772}, "sites": [["La", "1a", 0, 0, 0], ["Ag", "1d", "1/3", "2/3", 0.5], ["In", "1f", "2/3", "1/3", 0.5]], "relaxed_in": "r²SCAN", "starting_structure": "a calculated one from the Alexandria database"}, "values": {"unscreened_plasma_energy_of_free_electrons_eV": 3.66, "least_unscreened_plasma_energy_over_polarisations_eV": 3.0, "polarisation_of_plasmon_and_onset": "along c", "lowest_plasmon_eV": 10.92, "interband_onset_eV": null, "reflectance_percent": {"450 nm": 42, "550 nm": 59, "633 nm": 60, "650 nm": 59}, "permittivity_at_633_nm": {"ε1": -5.1, "ε2": 22}, "interband_ε2": {"0.5 eV": 22, "0.75 eV": 25, "1 eV": 33, "1.25 eV": 23, "1.5 eV": 22, "2 eV": 20, "3 eV": 8.4, "5 eV": 5.2}, "plasmonic_quality_−ε1/ε2_at_633_nm": 0.23, "colour_CIELAB": {"L*": 81, "a*": -5, "b*": 14, "C*": 15}, "sunlight_absorbed_by_an_opaque_piece_percent": 45, "daylight_through_a_10_nm_film_percent": 28, "width_of_hyperbolic_range_eV": 0.0, "absorption_of_a_small_sphere_in_water_um2_per_um3": {"400 to 700 nm": 22, "700 to 1350 nm": 5.5}, "mean_interband_ε2_from_800_to_2500_nm": 25}, "ground_state": {"method": "r²SCAN", "program": "dft", "energy_above_hull_meV_per_atom": 21, "magnetic_order": "ferromagnetic", "kind_of_order_is_decided_in_this_method": false}, "notes_on_the_results": {"notes": ["The free electrons' plasma energy is 3.66 eV (3.0 across c and 4.7 along c). The plasmon is given for light polarised along c, where the crystal conducts best. That polarisation's ε₁ first rises through zero at 1.53 eV, but with an ε₂ of 18 that is too damped to count as a plasmon. The lowest zero that is sharp, or has little loss, is the plasmon at 10.92 eV.", "Up to 8 eV, the mean ε₂ of the transitions between bands has local peaks of 33 at 1.0 eV, 11 at 4.0 eV and 8.1 at 5.3 eV. For light polarised along c, the ε₂ of the transitions between bands is already over 1 at 0.3 eV, the lowest energy that is looked at, so no onset is given. A clear window, in which it stays under 1 just above the plasmon, is looked for only where the plasmon lies under 5 eV.", "Between 0.5 and 5 eV, a small sphere of it in water absorbs with its most prominent peak at 4.86 eV, where its cross-section for each volume is 93 μm² per μm³ and ε is −2.8 + 4.6i for the polarisation that absorbs most. The sphere's plasmon needs ε₁ near −3.5 and a small ε₂.", "From 2.83 eV to 4.04 eV, ε₁ is negative for one polarisation and positive for another, and that is the widest of several such stretches. But to count as hyperbolic it has to be larger in size than ε₂ in both, and no such range is 0.05 eV wide. Within that stretch it comes nearest at 3.58 eV, where ε is 2.8 + 8.2i across c and −2.4 + 6.9i along c.", "The remaining notes are on the crystal's structure and ground state.", "The crystal lies 21 meV per atom above another structure of this formula, one from Alexandria in space group Imm2.", "The magnetic order is undecided, since the lowest states are too close to rank with confidence. DFT often gives a metal weak moments that the real one lacks, so this one's may not be real."]}, "run_times": {"this_property": ["r²SCAN single point with independent-particle optics (3 atoms, 3,528 k-points, 57 bands, k·p interpolation between the k-points, spin-polarised): 2.1 min on 4 vCPUs (AMD EPYC)."]}}